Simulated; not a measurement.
{"formula": "C13H9ClCu2N4", "space_group": "P-1", "property": "Bader charges", "method": {"name": "r²SCAN+rVV10, with Bader's analysis of the density", "program": "our DFT code", "known_error": "In our tests on over 100 crystals, our DFT code's and VASP's mean charges of an element differed by 0.01 e in the median, and by about 0.3 e at most, in perchlorates, where our DFT code's match a calculation with all the electrons."}, "notes": ["Sites are numbered by element in the order of the structure's list, and are given only where an element's atoms differ by 0.05 e or more.", "A Bader charge is not an oxidation state: in a salt it's usually smaller, and in an alloy it also counts how the atoms share the space.", "Our own script averages the atoms' charges, and gives any maximum of the density on a bond between two like atoms of a non-metal or metalloid to those atoms.", "The remaining notes are on the crystal's structure and ground state.", "r²SCAN binds monovalent Cu in halides too weakly against divalent Cu and the metal, by 0.3 to 0.5 eV for each Cu atom in our tests against measurement. So it makes the real CuCl, CuBr and CuI unstable, and halides with less Cu too stable.", "r²SCAN+rVV10 puts Cu's and Ag's filled d levels too high, so such a compound's gap is typically 0.6 to 1.1 eV too narrow, and can close."], "values": {"mean_charges_e": {"Cu": 0.67, "C": 0.22, "N": -1.05, "H": 0.08, "Cl": -0.71}, "charges_of_unlike_sites_e": {"C1": -0.02, "C2": 0.5, "C3": -0.03, "C4": 0.52, "C5": 0.46, "C6": 0.45, "C7": 0.0, "C8": 0.0, "C9": -0.05, "C10": -0.01, "C11": 0.52, "C12": 0.52, "C13": -0.02, "N1": -0.78, "N2": -0.78, "N3": -1.32, "N4": -1.32}, "mean_basin_volumes_Å3": {"Cu": 16.8, "C": 10.1, "N": 12.4, "H": 6.4, "Cl": 31.7}}, "structure": {"cell": {"a": 8.542, "b": 9.174, "c": 9.701, "alpha": 62.84, "beta": 73.49, "gamma": 65.86}, "sites": [["Cu", "2i", 0.2274, 0.1952, 0.0833], ["Cu", "2i", 0.2369, 0.0205, 0.4602], ["C", "2i", 0.1275, 0.2479, 0.6659], ["C", "2i", 0.131, 0.201, 0.8222], ["C", "2i", 0.1785, 0.6027, 0.8651], ["C", "2i", 0.1868, 0.7191, 0.7119], ["C", "2i", 0.2552, 0.483, 0.1352], ["C", "2i", 0.2563, 0.3569, 0.3904], ["C", "2i", 0.2562, 0.3088, 0.5556], ["C", "2i", 0.258, 0.6024, 0.9731], ["C", "2i", 0.2785, 0.5026, 0.262], ["C", "2i", 0.341, 0.7261, 0.9173], ["C", "2i", 0.3445, 0.8374, 0.7626], ["C", "2i", 0.3796, 0.2679, 0.769], ["C", "2i", 0.3854, 0.3171, 0.6107], ["N", "2i", 0.2259, 0.3306, 0.186], ["N", "2i", 0.2259, 0.254, 0.3428], ["N", "2i", 0.2539, 0.212, 0.8752], ["N", "2i", 0.2681, 0.8364, 0.6591], ["H", "2i", 0.0248, 0.2365, 0.631], ["H", "2i", 0.0325, 0.1533, 0.9097], ["H", "2i", 0.1101, 0.5124, 0.8998], ["H", "2i", 0.1241, 0.7224, 0.6271], ["H", "2i", 0.2935, 0.6135, 0.2628], ["H", "2i", 0.4063, 0.7338, 0.9934], ["H", "2i", 0.4115, 0.9312, 0.7174], ["H", "2i", 0.4793, 0.2717, 0.8141], ["H", "2i", 0.4925, 0.3564, 0.5318], ["Cl", "2i", 0.1862, 0.9405, 0.2783]], "relaxed_in": "r²SCAN+rVV10", "starting_structure": "a measured one from the Crystallography Open Database"}, "ground_state": {"method": "r²SCAN+rVV10", "program": "our DFT code", "energy_above_hull_meV_per_atom": 244, "magnetic_order": "none"}, "notes_on_the_results": {"notes": ["The remaining notes are on the crystal's structure and ground state.", "Its volume ends 6% smaller than in the measured structure from which it began. The calculation leaves out thermal and zero-point expansion."]}, "run_times": {"this_property": ["Our DFT code, r²SCAN+rVV10 single point with Bader charges (58 atoms, 64 k-points): 47 s on 16 vCPUs (AMD EPYC)."]}}